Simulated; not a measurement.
{"subject": "Diffusion of one H adatom on Ni(100)", "series": ["Adatoms on Ni(100), in which the adatom changes", "H adatoms on metals' fcc (100) faces, in which the substrate's metal changes"], "substrate": "The cell has Ni₈₀ and one adatom, in 10.05 × 10.05 Å at 90°, and is 23.0 Å high. It was cut from the fcc crystal (a = 3.554 Å in RPBE), with close-packed rows along x, and its lowest 32 atoms are held. In RPBE the slab's moments of over 0.3 μB are all parallel. The clean slab was relaxed in each semilocal method, also from one random shake, which found nothing lower by over 0.02 eV. No other reconstruction was tried, whatever the real face does.", "method": {"RPBE": "Plane-wave PAW in the DFT code, with a cutoff of 510 eV (the middle of a smooth one), 3 × 3 k-points centred on Γ, Gaussian smearing of 0.15 eV extrapolated to zero, and a dipole correction. Spin is collinear, with a free moment. Each site and saddle is converged to 0.03 eV/Å on DFT's own forces, and each saddle's DFT curvature along its path is negative or nearly zero, unless a doubt says otherwise. Forces had an SCF tolerance of 1e-6 eV an atom, which is looser than the default. Each energy had the default, and the program's search for lower electronic states. In a magnetic slab that search keeps the order of the slab's moments.", "r²SCAN+rVV10": "Converged in the same way at its own lattice constant (-2.5%), with a cutoff of 510 eV. Its points began at RPBE's, and it had no search of its own for other sites or paths.", "search": "The learned potential PET-OMat-S v1.0.0, corrected to this case's 7 RPBE points, proposed the structures. From 5 unlike places it found 2 sites and traced 2 paths between sites. Exchange with the surface's atoms isn't covered. Every energy here is DFT's, but which sites a saddle joins, and the stability of each point in other directions, rest on that corrected potential.", "left_out": "The energies have no zero-point or thermal part, and no spin–orbit coupling. The cell is neutral, and the surface has no defects but those named."}, "known_errors": ["Against 87 measured barriers on flat faces, mostly of metals, r²SCAN+rVV10's median error is 26% (0.08 eV), more often too high than too low, which misses our mark of 20%. Between cases that share an adatom or a substrate and differ by over 0.1 eV, it has the right order in 169 of 186 pairs, with a mean error of 47% of the mean difference. The measurements have errors too, and those of different laboratories sometimes differ severalfold. On the 67 that all three have, the median errors are 25% in r²SCAN+rVV10, 26% in PBEsol and 19% in RPBE.", "Against 26 measured adsorption energies of metal atoms, nearly all on metals, r²SCAN+rVV10's median error is 26% (0.53 eV; always guessing the measured median gives 15%), and it binds too strongly in 21. That misses our mark of 10%.", "A harder search from other starts, begun on another potential, was made for 24 random cases of this sort. It changed none of 31 barriers by over 0.03 eV, and 2 more had a value in only one of the searches. Rearranged structures are only met by chance, and it met one over 0.1 eV below the usual search's lowest in 1 of those cases. In one its lowest site was 1.6 eV (20%) higher.", "In 15 random cases on flat metals, two more layers with a finer k-mesh and more vacuum changed barriers by a mean of 0.01 eV (2% of their mean size) and at most 0.03 eV, and adsorption energies by a mean of 0.04 eV (1% or less of their mean size) and at most 0.14 eV. In 1 case the larger cell gave no barrier. In one more the two cells' lowest sites were unlike structures, 2.8 eV apart.", "In 11 random cases on flat metals, a wider cell changed barriers by a mean of 0.01 eV (3% of their mean size) and at most 0.07 eV, and adsorption energies by a mean of 0.04 eV (1% of their mean size) and at most 0.11 eV. In one more the two cells' lowest sites were unlike structures, 1.1 eV apart."], "meanings": "An adsorption energy is from the clean slab and the free atom, and is negative where the atom binds. A barrier for hopping is the highest saddle on the lowest route that was found from the adatom's lowest site to a copy of it, less that site's energy. A structure counts as rearranged, and not as a site, if an atom of the slab has left its place, or if the adatom lies over 2 Å below where it would touch the slab from above (by covalent radii).", "energies_eV": {"barrier for hopping, in the easiest direction": {"RPBE": 0.069, "r²SCAN+rVV10": 0.082}, "adsorption energy": {"RPBE": -2.624, "r²SCAN+rVV10": -2.956}}, "rates_per_second": {"about": "At 25, 100, 250 and 400 °C, for crossing one copy of that saddle from the site that its barrier counts from, by transition-state theory with no tunnelling or recrossing. Every method takes RPBE's prefactors, which treat the adatom alone, on a held slab, as a quantum harmonic oscillator. The prefactors haven't been checked against measurements, and an error of 0.1 eV in a barrier changes a rate 49-fold at 25 °C and 5.6-fold at 400 °C.", "hopping, in the easiest direction": {"prefactor": "1.4e12, 2.0e12, 2.8e12, 3.3e12 (from vibrations of 15.1, 15.2 and 21.2 THz at the site, and 30.9 and 36.7 THz across the saddle)", "RPBE": "9.4e10, 2.3e11, 6.0e11, 9.9e11", "r²SCAN+rVV10": "5.7e10, 1.5e11, 4.5e11, 7.9e11"}}, "routes_in_RPBE": {"barrier for hopping, in the easiest direction": "Routes of this height span the whole plane. On the corrected potential one of them has 2 moves, of 1.3 and 1.4 Å, and advances by (2.5, 0.0) Å."}, "sites_and_saddles_in_RPBE": {"lowest site": {"place": "a fourfold hollow", "nearest_neighbours_A": "4 Ni at 1.86", "height_over_the_clean_slab's_outermost_atom_A": 0.61, "most_displaced_atom_of_the_slab": "Ni, by 0.04 Å", "adatom's_Bader_charge_e": -0.27, "adatom's_Hirshfeld_moment_muB_along_the_top_layer's": -0.01, "change_in_the_work_function_eV": 0.01, "atoms_around_the_adatom_A": "H 0.00 0.00 0.00; Ni 1.24 -1.24 -0.59; Ni -1.25 -1.24 -0.59; Ni 1.24 1.25 -0.59; Ni -1.25 1.25 -0.59; Ni 0.00 0.00 -2.36; Ni 0.00 -2.52 -2.33; Ni 2.52 0.00 -2.33; Ni -2.52 0.00 -2.33; Ni 0.00 2.52 -2.33; Ni 1.25 -3.77 -0.61; Ni -1.25 -3.77 -0.61; Ni 3.77 -1.25 -0.61; Ni -3.77 1.26 -0.61; Ni 3.77 1.26 -0.61; Ni -3.77 -1.25 -0.61; Ni 1.25 3.77 -0.61; Ni -1.25 3.77 -0.61"}, "saddle of the hop": {"energy_over_the_lowest_site_eV": 0.069, "place": "0.5 Å from a bridge", "nearest_neighbours_A": "1 Ni at 1.64, 1 Ni at 1.65", "height_over_the_clean_slab's_outermost_atom_A": 0.99, "most_displaced_atom_of_the_slab": "Ni, by 0.03 Å", "adatom's_Bader_charge_e": -0.25, "adatom's_Hirshfeld_moment_muB_along_the_top_layer's": -0.01, "change_in_the_work_function_eV": 0.04, "adatom's_rough_share_of_the_motion_along_the_path": 0.99, "atoms_around_the_adatom_A": "H 0.00 0.00 0.00; Ni 1.24 -0.49 -0.96; Ni -1.24 -0.49 -0.96; Ni 1.26 2.03 -1.00; Ni -1.26 2.03 -1.00; Ni 0.00 0.76 -2.72; Ni 0.00 -1.76 -2.71; Ni 1.26 -3.02 -1.00; Ni -1.26 -3.02 -1.00; Ni 2.51 0.76 -2.71; Ni -2.51 0.76 -2.71; Ni 3.77 -0.50 -1.00; Ni -3.77 -0.50 -1.00; Ni 2.51 -1.75 -2.70; Ni -2.51 -1.75 -2.70"}, "other site 1": {"energy_over_the_lowest_site_eV": 0.065, "place": "a bridge", "nearest_neighbours_A": "2 Ni at 1.63", "height_over_the_clean_slab's_outermost_atom_A": 1.09, "most_displaced_atom_of_the_slab": "Ni, by 0.04 Å", "adatom's_Bader_charge_e": -0.25, "adatom's_Hirshfeld_moment_muB_along_the_top_layer's": -0.01, "change_in_the_work_function_eV": 0.05, "atoms_around_the_adatom_A": "H 0.00 0.00 0.00; Ni -1.24 0.00 -1.06; Ni 1.24 0.00 -1.06; Ni -1.26 2.52 -1.10; Ni 1.26 2.52 -1.10; Ni 1.26 -2.53 -1.10; Ni -1.26 -2.53 -1.10; Ni 0.00 1.26 -2.81; Ni 0.00 -1.26 -2.81; Ni 3.77 0.00 -1.10; Ni -3.77 0.00 -1.10; Ni 2.51 1.25 -2.81; Ni -2.51 1.25 -2.81; Ni 2.51 -1.26 -2.81; Ni -2.51 -1.26 -2.81"}}, "clean_surface": {"work_function_eV": {"RPBE": 4.72, "r²SCAN+rVV10": 5.06}, "top_layer's_d_band_centre_from_the_Fermi_level_eV": {"RPBE": {"Ni": -1.35}}, "largest_Hirshfeld_moment_of_an_atom_muB": {"RPBE": 0.76, "r²SCAN+rVV10": 0.79}}, "free_atom": {"moment_muB": {"RPBE": 1.0, "r²SCAN+rVV10": 1.0}}, "run_times": ["r²SCAN+rVV10 relaxation of a bulk metal in the DFT code (1 atoms): 9 s on 8 vCPUs (AMD EPYC).", "r²SCAN+rVV10 relaxation of a clean slab (80 atoms): 512 s on 16 vCPUs (AMD EPYC).", "RPBE relaxation of a bulk metal in the DFT code (1 atoms): 8 s on 8 vCPUs (AMD EPYC).", "RPBE relaxation of a clean slab, 2 runs (80 atoms): 27 to 224 s each on 16 vCPUs (AMD EPYC).", "search for sites and paths on the learned potential PET-OMat-S v1.0.0 (81 atoms): 48 s on 8 vCPUs (AMD EPYC).", "RPBE single points that steer the search in the DFT code, 2 runs (81 atoms): 65 to 124 s each on 16 vCPUs (AMD EPYC).", "search for sites and paths on the learned potential PET-OMat-S v1.0.0, corrected to the DFT points so far, 5 runs (81 atoms): 45 to 103 s each on 8 vCPUs (AMD EPYC, Intel Xeon).", "RPBE points that settle a minimum, and its search for lower states, in the DFT code, 2 runs (81 atoms): 220 to 231 s each on 16 vCPUs (AMD EPYC).", "RPBE points that settle a saddle, and its search for lower states, in the DFT code (81 atoms): 291 s on 16 vCPUs (AMD EPYC).", "RPBE single point of a clean slab, with the search for lower states, in the DFT code (80 atoms): 275 s on 16 vCPUs (AMD EPYC).", "RPBE states of a free atom in the DFT code (1 atoms): 10 s on 8 vCPUs (AMD EPYC).", "RPBE single points for the adatom's vibrations in the DFT code, 2 runs (81 atoms): 361 to 367 s each on 16 vCPUs (AMD EPYC).", "r²SCAN+rVV10 single point of a clean slab, with the search for lower states, in the DFT code (80 atoms): 424 s on 16 vCPUs (AMD EPYC).", "r²SCAN+rVV10 states of a free atom in the DFT code (1 atoms): 43 s on 8 vCPUs (AMD EPYC).", "r²SCAN+rVV10 points that settle a minimum, and its search for lower states, in the DFT code, 2 runs (81 atoms): 517 to 556 s each on 16 vCPUs (AMD EPYC).", "r²SCAN+rVV10 points that settle a saddle, and its search for lower states, in the DFT code (81 atoms): 642 s on 16 vCPUs (AMD EPYC)."]}